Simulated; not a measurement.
{"formula": "Li2Pd5Sn", "space_group": "I4/mmm", "property": "Bader charges", "method": {"name": "r²SCAN, with Bader's analysis of the density", "program": "our DFT code", "known_error": "In our tests on over 100 crystals, our DFT code's and VASP's mean charges of an element differed by 0.01 e in the median, and by about 0.3 e at most, in perchlorates, where our DFT code's match a calculation with all the electrons."}, "notes": ["Sites are numbered by element in the order of the structure's list, and are given only where an element's atoms differ by 0.05 e or more.", "A Bader charge is not an oxidation state: in a salt it's usually smaller, and in an alloy it also counts how the atoms share the space.", "Our own script averages the atoms' charges, and gives any maximum of the density on a bond between two like atoms of a non-metal or metalloid to those atoms.", "Electrons between the atoms, as in an electride, count as an atom's unless the density has a maximum there.", "The values leave out spin–orbit coupling."], "values": {"mean_charges_e": {"Li": 0.86, "Pd": -0.48, "Sn": 0.67}, "charges_of_unlike_sites_e": {"Pd1": -0.25, "Pd2": -0.54}, "mean_basin_volumes_Å3": {"Li": 3.3, "Pd": 19.5, "Sn": 16.2}}, "structure": {"cell": {"a": 6.362, "c": 5.94}, "sites": [["Li", "4c", 0, 0.5, 0], ["Pd", "2a", 0, 0, 0], ["Pd", "8f", 0.25, 0.25, 0.25], ["Sn", "2b", 0, 0, 0.5]], "relaxed_in": "r²SCAN", "starting_structure": "a calculated one from the Alexandria database"}, "ground_state": {"method": "r²SCAN", "program": "our DFT code", "energy_above_hull_meV_per_atom": 25, "magnetic_order": "none"}, "notes_on_the_results": {"notes": ["The remaining notes are on the crystal's structure and ground state.", "The crystal lies 25 meV per atom above another structure of this formula, one built by analogy with a form of Li₂Pd₅Si, in space group Pbam."]}, "run_times": {"this_property": ["Our DFT code, r²SCAN single point with Bader charges (8 atoms, 9×9×9 k-mesh): 23 s on 4 vCPUs (Intel Xeon)."]}}